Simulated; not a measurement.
{"formula": "CsTmSiS4", "space_group": "P2_12_12_1", "property": "refractive index and optical absorption", "method": {"name": "r²SCAN+rVV10 by independent particles, moved to HSE06's gap, without excitons, local fields, phonons or spin–orbit coupling", "program": "our DFT code"}, "notes": ["The 4f electrons of Tm are held in the core, so every transition from or to them is missing, and the real crystal can absorb light below these onsets.", "The onsets share the error of HSE06's gap. In our tests on six semiconductors with 4f electrons in the core, HSE06's gap was narrower than the measured one, mostly an edge of absorption, by 0.35 eV on average and by up to 0.6.", "Coordinates of k are in the reciprocal axes of the conventional cell.", "The remaining notes are on the crystal's structure and ground state.", "Tm is calculated as trivalent, with its 4f electrons held in the core, so their moment and levels are left out. Its PAW file is pslibrary's, regenerated with an added f projector that was set by agreement with VASP.", "Tm's empty 4f level may really lie below the conduction band, and narrow the gap.", "The gap in r²SCAN+rVV10 is usually too narrow, unless a real 4f level lies inside it."], "values": {"refractive_index_at_long_wavelengths": 2.14, "electronic_permittivity": 4.58, "refractive_index_at_589_nm": 2.21, "refractive_index_at_589_nm_by_polarisation": {"along a": 2.25, "along b": 2.21, "along c": 2.17}, "birefringence_at_long_wavelengths": 0.065, "birefringence_at_589_nm": 0.078, "abbe_number": 22, "onset_of_direct_absorption_at_1_per_μm_eV": 4.25, "onset_above_band_gap_eV": 0.25, "onset_of_direct_absorption_at_10_per_μm_eV": 4.65, "direct_absorption_at_589_nm_per_μm": 0, "efficiency_of_an_ideal_solar_cell_0.5_μm_thick_by_direct_absorption_percent": 0.0}, "structure": {"cell": {"a": 6.25, "b": 6.625, "c": 17.516}, "sites": [["Cs", "4a", 0.0009, 0.0104, 0.0309], ["Tm", "4a", 0.2081, 0.5185, 0.7282], ["Si", "4a", 0.2099, 0.0211, 0.3321], ["S", "4a", 0.0578, 0.5158, 0.0958], ["S", "4a", 0.0632, 0.7458, 0.8523], ["S", "4a", 0.1011, 0.2454, 0.8431], ["S", "4a", 0.1039, 0.0787, 0.2194]], "relaxed_in": "r²SCAN+rVV10", "starting_structure": "a measured one from the Crystallography Open Database"}, "ground_state": {"method": "r²SCAN+rVV10", "program": "our DFT code", "energy_above_hull_meV_per_atom": 0, "magnetic_order_without_4f_moments": "none"}, "notes_on_the_results": {"notes": ["Every transition is moved up by 0.67 eV, which makes the least direct gap 4.03 eV, as in HSE06. The band gap in HSE06 is 3.99 eV, and without phonons nothing is absorbed between the two.", "The transition across r²SCAN+rVV10's least direct gap, at a point near k = (0.44, 0, 0), is weak: its Kane energy 2|p|²/m is 0.03 eV, as a mean over polarisations (0.01 along a, 0.05 along b and 0.01 along c). Several states lie at each end, and the Kane energy is summed over those at one end. The first transition at that point whose mean Kane energy is 1 eV or more lies 0.62 eV higher.", "Some polarisation reaches 1 per μm at 4.19 eV, and at 4.34 eV all of them do, a spread of 0.14 eV. By axis, it is first reached at 4.19 eV along a, 4.34 eV along b and 4.30 eV along c.", "Up to 11 eV, the mean ε₂, smoothed, has a peak of 8.0 at 8.1 eV."], "on_the_method": {"known_error": "We have no test with 4f electrons held in the core, and in our tests on 54 other crystals with direct gaps over 1.2 eV, it missed the refractive index measured below the gap by 3% on average."}}, "run_times": {"this_property": ["Our DFT code, HSE06 single point with band energies (28 atoms, 8 k-points, bands at 6 k-points): 3.9 min on 32 vCPUs (AMD EPYC).", "Our DFT code, r²SCAN+rVV10 single point with independent-particle optics, 2 runs (28 atoms, 36 k-points): 40 s (1 k-point for the optics, 77 empty bands) and 7.5 min (151 empty bands) on 16 vCPUs (AMD EPYC).", "Together these used 4.3 vCPU-hours."]}}